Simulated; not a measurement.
{"property": "how strain changes a hop's barrier", "host": "fcc Pt", "formula": "Pt", "defect": "Ag on a site of Pt paired with a vacancy of Pt", "symbol": "Ag_Pt–v_Pt", "method": "Plane-wave PAW DFT, in a supercell of 108 sites with 4×4×4 k-points, Methfessel–Paxton smearing of 0.2 eV and the defect's own symmetry, at 0 K and without vibrations, dispersion or spin–orbit coupling. The starts are the lowest form and the highest saddle of the lowest path for long-range travel that a search with elastic bands had found in r²SCAN, without strain and with an older build. That path keeps the vacancy within 4.0 Å of the guest. PBEsol relaxed the atoms to 0.005 eV/Å without strain, and to 0.01 at each strain of the series. The saddle, to twice those forces, came from a minimum-mode search on 2×2×2 k-points that tested its curvature and order once but not its ends, and was mostly followed by relaxations across that mode and our own Newton steps along it. r²SCAN and RPBE each moved the atoms again, without strain. Each method has its own lattice and elastic constants, and its cutoff's middle is 390 eV in PBEsol, 570 eV in r²SCAN and 390 eV in RPBE. Each relaxed cell was searched for lower electronic states of that symmetry. A strained one starts from the unstrained structure and magnetic order, so another form may come lower under strain. Dipoles come from the stress less the perfect supercell's, averaged over the defect's own symmetry.", "known_error": "This kind missed its check against measurements. The main methods missed five measured migration volumes, all small and four of them in metals, by 93% of their mean size on average, and one in its sign. PBEsol came within 15% on average of ten activation volumes of diffusion in Cu, Ag, Au and Al, but those are mostly the vacancy's formation. Five interstitials' anisotropies at rest in bcc metals came within 4% on average, though four were measured only as one range. No compound or saddle's anisotropy was checked. The k-mesh suits the barrier and the migration volume, in which its error mostly cancels, but is coarse for each state's own relaxation volume and dipole. ", "definitions": "Strain and stress are positive in tension. The conventional cell's a lies along x and its b in the plane of x and y, and tensors are listed as xx, yy, zz, yz, xz and xy. The elastic dipole is minus the formation energy's slope in the strain, with the atoms' chemical potentials fixed. The relaxation volume is that energy's slope in the pressure, where 1 Å³ is 6.24 meV/GPa. It's the crystal's change of volume at a fixed number of sites. An atom's listed neighbours are only its nearest, and may leave out bonds that are over about a tenth longer. So these volumes and the series leave out the new site that a vacancy's atom may take elsewhere, which its formation volume and enthalpy would include. The barrier is the saddle's energy over the lowest form's, which needn't lie beside it, and leaves out the defect's formation. The migration dipole is the saddle's less the mean over the lowest form's orientations, and a positive migration volume means that pressure raises the barrier. Under biaxial strain the crystal is a film on the named plane with a free face, and under uniaxial stress a bar along the named direction with free sides, both by linear elasticity. Slopes are for the printed orientation under each equivalent plane or direction. The series takes at each sign the one that lowers the energy most, as if the defect could turn, and does so for the form and the saddle separately, so it gives the easiest copy of this hop, which needn't be enough for long-range travel. The barrier's slopes hold only while a strain splits the lowest form's orientations by less than kT.", "notes": ["Another form lay within 0.15 eV of the lowest, and could fall below it under strain.", "r²SCAN has no value for the lowest form, since the perfect supercell fell into another electronic state.", "r²SCAN has no value for the saddle, since the perfect supercell fell into another electronic state."], "host_crystal": {"space_group": "Fm-3m", "a_b_c_Å": {"PBEsol": [3.918, 3.918, 3.918], "r²SCAN": [3.94, 3.94, 3.94], "RPBE": [3.992, 3.992, 3.992]}, "volume_per_atom_Å3": {"PBEsol": 15.03, "r²SCAN": 15.29, "RPBE": 15.91}, "bulk_modulus_GPa": {"PBEsol": 288, "r²SCAN": 272, "RPBE": 231}, "elastic_constants_in_PBEsol_GPa": {"C11": 359, "C12": 253, "C44": 76}}, "lowest_form": {"structure_in_PBEsol": {"point_group_within_0.04_Å": "mm2", "in_words": "One Ag has 11 Pt at 2.72 to 2.87 Å, and lies on a site of Pt, which in the perfect crystal has 12 neighbours at a mean 2.77 Å. A site of Pt, which in the perfect crystal has 12 neighbours at a mean 2.77 Å, is empty, with 1 Ag at 2.65 Å and 11 Pt at 2.68 to 2.75 Å from its middle.", "nearest_atoms_Å": ["Ag -0.94 -0.94 0.00", "Pt -0.97 2.82 0.00", "Pt 2.82 -0.97 0.00", "Pt 2.83 2.83 0.00", "Pt 0.93 2.84 1.92", "Pt 2.84 0.93 1.92", "Pt 0.93 2.84 -1.92", "Pt 2.84 0.93 -1.92", "Pt 0.94 -0.99 1.97", "Pt -0.99 0.94 1.97", "Pt 0.94 -0.99 -1.97", "Pt -0.99 0.94 -1.97", "Pt -2.97 0.94 0.00", "Pt 0.94 -2.97 0.00", "Pt -2.96 -1.01 1.96", "Pt -1.01 -2.96 1.96", "Pt -2.96 -1.01 -1.96", "Pt -1.01 -2.96 -1.96", "Pt -2.96 -2.96 0.00"]}, "Bader_charges_and_volumes_in_PBEsol": "Ag +0.26 e and 14.1 Å³", "elastic_dipole_eV": {"PBEsol": [-9.9, -9.9, -8.9, 0.0, 0.0, -0.5], "RPBE": [-7.3, -7.3, -6.4, 0.0, 0.0, -0.5]}, "relaxation_volume_Å3": {"PBEsol": -5.3, "RPBE": -4.9}}, "saddle": {"structure_in_PBEsol": {"point_group_within_0.04_Å": "m", "in_words": "One Ag has 12 Pt at 2.72 to 2.90 Å, and lies 0.17 Å from a site of Pt, which in the perfect crystal has 12 neighbours at a mean 2.77 Å. One Pt lies between the sites, with 4 Pt at 2.54 to 2.55 Å. A site of Pt, which in the perfect crystal has 12 neighbours at a mean 2.77 Å, is empty, with 10 Pt at 2.59 to 2.90 Å and 1 Ag at 2.60 Å from its middle. A site of Pt, which in the perfect crystal has 12 neighbours at a mean 2.77 Å, is empty, with 7 Pt at 2.58 to 2.73 Å and 4 Pt at 2.88 to 2.91 Å from its middle.", "nearest_atoms_Å": ["Ag -0.66 -2.09 0.00", "Pt 0.25 0.66 0.00", "Pt -0.78 -0.27 2.13", "Pt 1.18 1.71 2.12", "Pt -0.78 -0.27 -2.13", "Pt 1.18 1.71 -2.12", "Pt -2.58 -0.16 0.00", "Pt 2.98 1.60 0.00", "Pt 1.09 3.54 0.00", "Pt 3.03 -2.13 0.00", "Pt -2.65 3.58 0.00", "Pt -2.67 1.69 1.95", "Pt 3.07 -0.26 1.96", "Pt -2.67 1.69 -1.95", "Pt 3.07 -0.26 -1.96", "Pt 1.18 -2.18 2.00", "Pt -0.77 3.60 1.95", "Pt 1.18 -2.18 -2.00", "Pt -0.77 3.60 -1.95", "Pt 1.17 -4.16 0.00"]}, "Bader_charges_and_volumes_in_PBEsol": "Ag +0.26 e and 13.6 Å³; Pt +0.03 e and 17.8 Å³", "elastic_dipole_eV": {"PBEsol": [-9.4, -7.6, 1.5, 0.0, 0.0, -1.7], "RPBE": [-6.6, -4.9, 2.2, 0.0, 0.0, -1.7]}, "relaxation_volume_Å3": {"PBEsol": -2.9, "RPBE": -2.1}}, "hop": {"largest_moves_between_its_ends": "Pt by (1.9, -1.8, 0.0) Å", "barrier_eV": {"PBEsol": 1.31, "RPBE": 1.08}, "migration_dipole_eV": {"PBEsol": [0.1, 2.0, 11.1, 0.0, 0.0, -1.7], "RPBE": [0.4, 2.1, 9.2, 0.0, 0.0, -1.7]}, "migration_volume_Å3": {"PBEsol": 2.4, "RPBE": 2.7}, "slopes_of_the_barrier": {"meV_per_%_of_biaxial_strain": {"(1 1 1), (1 1 -1)": {"PBEsol": -60, "RPBE": -54}, "(1 -1 -1), (1 -1 1)": {"PBEsol": -8, "RPBE": -4}}, "meV_per_%_of_strain_under_uniaxial_stress": {"[1 0 0]": {"PBEsol": 53, "RPBE": 43}, "[0 1 0]": {"PBEsol": 27, "RPBE": 19}, "[0 0 1]": {"PBEsol": -102, "RPBE": -82}}}, "classical_rates_with_an_assumed_prefactor_of_1e13_per_s": {"at_400_°C": {"log10_of_hops_per_s": {"PBEsol": 3.2, "RPBE": 4.9}, "factor_at_1_GPa_of_pressure": {"PBEsol": 0.77, "RPBE": 0.75}, "range_of_the_methods_in_decades": 1.8}}}, "agreement_of_the_methods": "Each of the defect's volumes and slopes has 2 methods. Of the 8 that aren't close to zero, they agree on every sign, and their range is a median 19% of the largest size.", "series_in_PBEsol": {"hydrostatic_pressure": {"volume_change_%": [-1.5, 0.0, 1.5], "pressure_GPa": [4.5, 0.0, -4.13], "lowest_form": {"mean_distance_from_Ag_to_its_11_nearest_Pt_Å": [2.761, 2.777, 2.794], "mean_distance_from_an_empty_site_of_Pt_to_its_neighbours_Å": [2.692, 2.708, 2.725]}, "saddle": {"mean_distance_from_Ag_to_its_12_nearest_Pt_Å": [2.79, 2.806, 2.821], "mean_distance_from_an_empty_site_of_Pt_to_its_neighbours_less_any_that_has_left_its_site_Å": [2.744, 2.76, 2.775]}, "barrier_eV": [1.378, 1.312, 1.247]}, "biaxial_strain_on_(1 1 1)_unless_another_is_named": {"strain_%": [-2.0, -1.0, 0.0, 1.0, 2.0], "stress_GPa": [-8.05, -3.65, 0.0, 3.17, 6.1], "volume_change_per_unit_strain": 0.78, "lowest_form": {"plane": ["(1 -1 -1)", "(1 -1 -1)", null, "(1 1 1)", "(1 1 1)"], "mean_distance_from_Ag_to_its_11_nearest_Pt_Å": [2.764, 2.77, 2.777, 2.788, 2.799], "mean_distance_from_an_empty_site_of_Pt_to_its_neighbours_Å": [2.691, 2.699, 2.708, 2.717, 2.726]}, "saddle": {"plane": ["(1 -1 -1)", "(1 -1 -1)", null, "(1 1 1)", "(1 1 1)"], "mean_distance_from_Ag_to_its_12_nearest_Pt_Å": [2.791, 2.798, 2.806, 2.815, 2.823], "mean_distance_from_an_empty_site_of_Pt_to_its_neighbours_less_any_that_has_left_its_site_Å": [2.742, 2.751, 2.76, 2.766, 2.773]}, "barrier_eV": [1.289, 1.317, 1.312, 1.26, 1.204]}, "uniaxial_stress_along_[1 0 0]_unless_another_is_named": {"strain_%": [-1.0, 0.0, 1.0], "stress_GPa": [-1.44, 0.0, 1.56], "volume_change_per_unit_strain": 0.17, "lowest_form": {"direction": ["[1 0 0]", null, "[0 0 1]"], "mean_distance_from_Ag_to_its_11_nearest_Pt_Å": [2.777, 2.777, 2.782], "mean_distance_from_an_empty_site_of_Pt_to_its_neighbours_Å": [2.706, 2.708, 2.71]}, "saddle": {"direction": ["[1 0 0]", null, "[0 0 1]"], "mean_distance_from_Ag_to_its_12_nearest_Pt_Å": [2.806, 2.806, 2.808], "mean_distance_from_an_empty_site_of_Pt_to_its_neighbours_less_any_that_has_left_its_site_Å": [2.758, 2.76, 2.761]}, "barrier_eV": [1.26, 1.312, 1.216]}}, "run_times": ["PBEsol relaxation and search for lower states of the perfect supercell, in the DFT code (108 atoms): 98 s on 32 vCPUs (AMD EPYC).", "PBEsol relaxation and search for lower states, in the DFT code (107 atoms): 505 s on 32 vCPUs (Intel Xeon).", "PBEsol relaxations and searches for lower states under strain of the perfect supercell, in the DFT code, 5 runs (108 atoms): 255 to 573 s each on 32 vCPUs (AMD EPYC).", "PBEsol relaxations and searches for lower states under strain, in the DFT code, 3 runs (107 atoms): 789 to 2,213 s each on 32 vCPUs (AMD EPYC, Intel Xeon).", "PBEsol saddle search, in the DFT code (107 atoms): 751 s on 32 vCPUs (Intel Xeon).", "PBEsol saddle search and search for lower states, in the DFT code (107 atoms): 1,137 s on 32 vCPUs (Intel Xeon).", "PBEsol saddle searches and searches for lower states under strain, in the DFT code, 3 runs (107 atoms): 732 to 2,529 s each on 32 vCPUs (AMD EPYC, Intel Xeon).", "PBEsol saddle searches and searches for lower states under strain, in the DFT code, in which at least one calculation stopped for want of memory (107 atoms): 1,973 s on 32 vCPUs (Intel Xeon).", "r²SCAN relaxation and search for lower states of the perfect supercell, in the DFT code (108 atoms): 297 s on 32 vCPUs (AMD EPYC).", "r²SCAN relaxation and search for lower states, in the DFT code (107 atoms): 5,270 s on 32 vCPUs (Intel Xeon).", "r²SCAN saddle search and search for lower states, in the DFT code (107 atoms): 5,187 s on 32 vCPUs (AMD EPYC).", "RPBE relaxation and search for lower states of the perfect supercell, in the DFT code (108 atoms): 120 s on 32 vCPUs (AMD EPYC).", "RPBE relaxation and search for lower states, in the DFT code (107 atoms): 1,097 s on 32 vCPUs (AMD EPYC 9755).", "RPBE saddle search and search for lower states, in the DFT code (107 atoms): 506 s on 32 vCPUs (AMD EPYC)."]}